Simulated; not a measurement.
{"formula": "Zr2CP", "space_group": "R-3m", "property": "optical response and colour of a metal", "method": {"name": "r²SCAN", "program": "dft", "known_error": "In our tests on 21 metals, its reflectance near 633 nm missed the measured one by 4 percentage points in the median, but by 19 to 28 in copper, TiN and AuAl₂, and in an earlier test by 38 in VN."}, "notes": ["The spectrum is that of independent particles, without local fields or spin–orbit coupling. The free electrons' damping isn't calculated, but taken as 0.1 eV. The transitions between bands are smeared by 0.1 eV, and their lifetimes, which would smooth peaks and dips, are left out.", "A reflectance is a flat surface's at normal incidence, and the colour is that of its mirror reflection in daylight. They and ε are means over polarisations. The film is free-standing and has that mean ε, and the sunlight is AM1.5G. The sphere is far smaller than the wavelength, and a value for a range is a mean over photon energy.", "The lowest plasmon is taken as the first energy at which ε₁ rises through zero with an ε₂ under 2, or under 5 if that zero is sharp. The strongest peak of energy loss can lie far higher. Over 8 eV ε₁ often grazes zero, so the plasmon can be many eV wide, and another zero could have counted. Its energy hasn't been tested against measurement."], "values": {"unscreened_plasma_energy_of_free_electrons_eV": 5.01, "least_unscreened_plasma_energy_over_polarisations_eV": 3.53, "polarisation_of_plasmon_and_onset": "across c", "lowest_plasmon_eV": 19.4, "interband_onset_eV": null, "reflectance_percent": {"450 nm": 41, "550 nm": 41, "633 nm": 42, "650 nm": 41}, "permittivity_at_633_nm": {"ε1": 12, "ε2": 15}, "interband_ε2": {"0.5 eV": 6.4, "0.75 eV": 8.7, "1 eV": 8.1, "1.25 eV": 7.0, "1.5 eV": 7.1, "2 eV": 15, "3 eV": 14, "5 eV": 9.5}, "colour_CIELAB": {"L*": 71, "a*": 1, "b*": 0, "C*": 1}, "sunlight_absorbed_by_an_opaque_piece_percent": 52, "daylight_through_a_10_nm_film_percent": 29, "width_of_hyperbolic_range_eV": 0.25, "absorption_of_a_small_sphere_in_water_um2_per_um3": {"400 to 700 nm": 12, "700 to 1350 nm": 9.0}, "mean_interband_ε2_from_800_to_2500_nm": 7.6}, "structure": {"cell": {"a": 3.487, "c": 17.901}, "sites": [["Zr", "6c", 0, 0, 0.2622], ["C", "3a", 0, 0, 0], ["P", "3b", 0, 0, 0.5]], "relaxed_in": "r²SCAN", "starting_structure": "a calculated one from the Alexandria database"}, "ground_state": {"method": "r²SCAN", "program": "dft", "energy_above_hull_meV_per_atom": 51, "magnetic_order": "none"}, "notes_on_the_results": {"notes": ["The free electrons' plasma energy is 5.01 eV (5.6 across c and 3.5 along c). The plasmon is given for light polarised across c, where the crystal conducts best. That polarisation's ε₁ first rises through zero at 1.51 eV, but with an ε₂ of 7.7 that is too damped to count as a plasmon. The lowest zero that is sharp, or has little loss, is the plasmon at 19.40 eV.", "Up to 8 eV, the mean ε₂ of the transitions between bands has local peaks of 9.1 at 0.8 eV, 16 at 2.1 eV and 15 at 4.0 eV. For light polarised across c, the ε₂ of the transitions between bands is already over 1 at 0.3 eV, the lowest energy that is looked at, so no onset is given. A clear window, in which it stays under 1 just above the plasmon, is looked for only where the plasmon lies under 5 eV.", "At 633 nm, by axis, ε is 6.0 + 9.9i across c and 24 + 25i along c. Depending on the polarisation, it reflects 36% across c and 53% along c, a contrast of 17 points.", "Between 0.5 and 5 eV, a small sphere of it in water absorbs with its most prominent peak at 1.42 eV, where its cross-section for each volume is 13 μm² per μm³ and ε is −2.1 + 7.9i for the polarisation that absorbs most. By 5 eV that cross-section has risen further, to 47. The sphere's plasmon needs ε₁ near −3.5 and a small ε₂.", "From 0.92 eV to 1.17 eV the crystal is hyperbolic: ε₁ is negative for one polarisation and positive for another, and in both larger in size than ε₂. The loss matters least at 1.03 eV, where ε is −16 + 11i across c and 11 + 7.6i along c. Its lower end is set by the positive ε₁, and just beyond it ε is 7.9 + 8.0i along c. Its upper end is set by the negative ε₁, and just beyond it ε is −9.2 + 9.4i across c."]}, "run_times": {"this_property": ["r²SCAN single point with independent-particle optics (4 atoms, 1,323 k-points, 47 bands, k·p interpolation between the k-points): 41 s on 4 vCPUs (Intel Xeon)."]}}